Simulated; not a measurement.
{"formula": "ScZr2NiAg2Al3", "space_group": "Amm2", "property": "electric field gradients and quadrupole couplings", "method": {"name": "r²SCAN", "program": "our DFT code", "known_error": "In our tests on 74 crystals, 83 quadrupole couplings of various elements lay typically 10% from the measured ones, and within 25% four times in five, though small ones can be far off."}, "notes": ["The gradients are for atoms at rest. Vzz is the tensor's principal value of largest size. A coupling is the size of eQVzz/h, for the isotope's tabulated quadrupole moment Q (Stone, IAEA, INDC(NDS)-0833, 2021). A site's number counts its element's sites in the structure's order.", "The gradient at Ni is less sure than the known error says. In our repeats of gradients over 0.3 × 10²¹ V/m² that passed our other checks, our DFT code's and VASP's sizes differed by over a quarter at 17 of 48 sites of Ni and 12 of 44 of Ir, against 4% of all others."], "caution": "Some of these results are doubtful; see the notes after them.", "structure": {"cell": {"a": 4.03, "b": 11.569, "c": 6.854}, "sites": [["Sc", "2a", 0, 0, 0], ["Zr", "4d", 0, 0.198, 0.4112], ["Ni", "2a", 0, 0, 0.61], ["Ag", "4e", 0.5, 0.1627, 0.1084], ["Al", "2b", 0.5, 0, 0.3812], ["Al", "4e", 0.5, 0.1187, 0.7242]], "relaxed_in": "r²SCAN", "starting_structure": "a calculated one from the Open Quantum Materials Database"}, "values": {"sites": {"Sc": {"Vzz_1e21_V_per_m2": -1.94, "asymmetry": 0.13, "isotope": "45Sc", "quadrupole_coupling_size_MHz": 10.3, "highest_NQR_line_MHz": 2.2}, "Zr": {"Vzz_1e21_V_per_m2": -4.28, "asymmetry": 0.43, "isotope": "91Zr", "quadrupole_coupling_size_MHz": 18.2, "highest_NQR_line_MHz": 5.29}, "Ni": {"Vzz_1e21_V_per_m2": -2.31, "asymmetry": 0.51, "isotope": "61Ni", "quadrupole_coupling_size_MHz": 9.03, "highest_NQR_line_MHz": 4.71}, "Ag": {"Vzz_1e21_V_per_m2": 5.18, "asymmetry": 0.58}, "Al1": {"Vzz_1e21_V_per_m2": 1.07, "asymmetry": 0.1, "Vzz_axis": "along c", "isotope": "27Al", "quadrupole_coupling_size_MHz": 3.78, "highest_NQR_line_MHz": 1.13}, "Al2": {"Vzz_1e21_V_per_m2": 0.72, "asymmetry": 0.78, "Vzz_axis": "at 52° to its shortest bond (to Ni)", "isotope": "27Al", "quadrupole_coupling_size_MHz": 2.54, "highest_NQR_line_MHz": 0.696}}}, "ground_state": {"method": "r²SCAN", "program": "our DFT code", "energy_above_hull_meV_per_atom": 84, "magnetic_order": "none"}, "notes_on_the_results": {"notes": ["By Löwdin's projections, Al1's p orbital along the axis of Vzz holds 0.83 electrons, and the two across it 0.93 each on average; Al2's p orbital along the axis of Vzz holds 0.81 electrons, and the two across it 0.94 each on average. These counts move charge from anions to cations, so they compare only between sites with like neighbours, and to about 0.03 electron. In our tests an imbalance of under 0.2 electron followed the gradient poorly.", "At Sc, Zr, Ni and Ag, a coarser mesh of k-points may change the gradient by up to a quarter, or by 0.04 × 10²¹ V/m² where it is small."]}, "run_times": {"this_property": ["Our DFT code, r²SCAN single point with electric field gradients, 2 runs (9 atoms): 27 s (1,152 k-points) and 63 s (2,496 k-points) on 16 vCPUs (Intel Xeon).", "Our DFT code, r²SCAN single point (9 atoms, 540 k-points): 1.9 min on 4 vCPUs (Intel Xeon).", "Together these used 32 vCPU-minutes."]}}